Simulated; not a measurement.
{"formula": "Bi2V3(PO4)6", "space_group": "P1", "property": "magnetic ground state among collinear orders", "method": {"name": "r²SCAN+U (U = 1 eV on V)", "program": "dft", "known_error": "On oxides and halides with a U in our tests, it told rightly whether a magnet has a net moment or is an antiferromagnet in 158 of 184, missed measured ordered moments by 0.3 μB on average, and gave an order to 10 of 11 that really have none. Its competing phases and elements may have used any of our builds. Put on one zero, their energies agreed within 0.13 meV per atom in nine of ten, but about one magnetic run in fifty ended in another state."}, "notes": ["The moments are spins alone, and a site's is that within a sphere whose radius is about 0.4 of its atom's shortest bond.", "A label such as V1 counts that element's sites, in the structure's order.", "The values with spin–orbit coupling rest on a further run, with no atom moved and the spins started along c. All the others leave it out.", "A U can give moments to a compound with one d electron that really has none, as it does the metal SrVO₃, and VO₂, whose ions really pair.", "With a U, an order of the d orbitals can distort a crystal far more than it really does."], "caution": "Some of these results are doubtful; see the notes after them.", "structure": {"cell": {"a": 8.288, "b": 8.337, "c": 8.832, "alpha": 117.53, "beta": 90.17, "gamma": 119.81}, "sites": [["Bi", "1a", 0, 0, 0], ["Bi", "1a", 0.4731, 0.9533, 0.4193], ["V", "1a", 0.1439, 0.3106, 0.4631], ["V", "1a", 0.6306, 0.2835, 0.9193], ["V", "1a", 0.8387, 0.6909, 0.5237], ["P", "1a", 0.0103, 0.7833, 0.2351], ["P", "1a", 0.2252, 0.8088, 0.7424], ["P", "1a", 0.4471, 0.4762, 0.2371], ["P", "1a", 0.5778, 0.5247, 0.7436], ["P", "1a", 0.7594, 0.2276, 0.234], ["P", "1a", 0.9309, 0.1726, 0.7437], ["O", "1a", 0.0109, 0.2067, 0.5874], ["O", "1a", 0.0901, 0.2878, 0.909], ["O", "1a", 0.0954, 0.8564, 0.6653], ["O", "1a", 0.0995, 0.006, 0.2482], ["O", "1a", 0.176, 0.7577, 0.2673], ["O", "1a", 0.1817, 0.5839, 0.6002], ["O", "1a", 0.1837, 0.833, 0.915], ["O", "1a", 0.2433, 0.3618, 0.2632], ["O", "1a", 0.3885, 0.4203, 0.6034], ["O", "1a", 0.4343, 0.9749, 0.757], ["O", "1a", 0.4508, 0.3195, 0.0591], ["O", "1a", 0.4974, 0.6876, 0.2518], ["O", "1a", 0.5299, 0.3421, 0.781], ["O", "1a", 0.5639, 0.0882, 0.256], ["O", "1a", 0.584, 0.5222, 0.3884], ["O", "1a", 0.6523, 0.7419, 0.9136], ["O", "1a", 0.7221, 0.2022, 0.0503], ["O", "1a", 0.7432, 0.5495, 0.6576], ["O", "1a", 0.7867, 0.2387, 0.757], ["O", "1a", 0.8095, 0.9256, 0.6712], ["O", "1a", 0.8573, 0.5931, 0.0552], ["O", "1a", 0.8727, 0.4682, 0.3742], ["O", "1a", 0.8941, 0.1539, 0.2507], ["O", "1a", 0.9139, 0.809, 0.3828]], "relaxed_in": "r²SCAN+U (U = 1 eV on V)", "starting_structure": "a calculated one from the Materials Project"}, "values": {"magnetic_order": "ferromagnetic", "kind_of_order_is_decided_in_this_method": false, "net_moment_μB_per_formula_unit": 3.0, "magnetisation_T": 0.078, "site_moments_μB": {"V1": 0.82, "V2": 0.83, "V3": 0.77, "O1": -0.07, "O13": -0.04}, "with_spin_orbit": {"sizes_of_spin_moments_μB": {"V": 0.8}, "net_spin_moment_μB_per_formula_unit": 3.0}, "without_it_on_the_same_k_points": {"sizes_of_spin_moments_μB": {"V": 0.8}, "net_spin_moment_μB_per_formula_unit": 3.0}, "list_of_orders_from_another_structure_or_filling": [{"order": "spins opposed in all of the V–V pairs at 4.45 Å, 2/3 at 4.86 Å and 2/3 at 5.66 Å", "energy_meV_per_magnetic_atom": -25}, {"order": "spins opposed in all of the V–V pairs at 4.45 Å, none at 4.86 Å and none at 5.66 Å", "energy_meV_per_magnetic_atom": -2.1}, {"order": "spins opposed in all of the V–V pairs at 4.45 Å, none at 4.86 Å and all at 5.66 Å", "energy_meV_per_magnetic_atom": -1.6}, {"order": "spins opposed in all of the V–V pairs at 4.45 Å, 1/3 at 4.86 Å and 1/3 at 5.66 Å", "energy_meV_per_magnetic_atom": -1.5}, {"order": "parallel spins", "energy_meV_per_magnetic_atom": 0}]}, "ground_state": {"method": "r²SCAN+U", "program": "dft", "energy_above_hull_meV_per_atom": 74}, "notes_on_the_results": {"notes": ["By their coarse meshes of k-points, the list's energies can be several meV off.", "The crystal's relaxation began in space group R3 with 35 atoms in the primitive cell, and didn't keep that symmetry.", "Started from a learned potential's guess instead, DFT relaxes the crystal into another form, with space group P1 and 13.08 Å³ per atom, which is 6 meV per atom lower, and which the energy above the hull doesn't count. That form is ferromagnetic, with moments of up to 1.51 μB within atomic spheres.", "The magnetic order is undecided, since an order that lay near or below parallel spins in rougher runs has no final run on this structure. The values are for the lowest that has one.", "This is the lowest state found from 18 collinear starts. The list's distances and energies, per V, are from rougher runs with fewer k-points, on the structure to which parallel spins first relaxed. With the two compared states relaxed and with the full k-points, the best other state lies 3.6 meV per V higher. The list leaves out further states, from −1.4 up.", "Parallel spins gain 87 meV per V by a distortion that changes the crystal's symmetry, to which an opposed order led.", "Another order, which lay 2.1 meV per V below parallel spins in the rougher runs, has no final run on this state's structure. So their lead may be smaller.", "The list is from before parallel spins gained 87 meV per V, so its differences hold much of that gain, and aren't couplings of the spins.", "The electrons with a U may settle in several states, and this is the lowest that a search found in this cell. The orbitals with a U have less symmetry than the starting structure, and the atoms were free to follow."]}}